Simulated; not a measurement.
{"title": "HCl breaking the last Ge–Si back bond of (*Si)GeF₃, on Si(111), with one H on each top Si atom", "sort": "cleavage of the last back bond", "process": "chemical etching, by neutral molecules or atoms in a vacuum, with no ions, light or solvent", "equation": "(*Si)GeF₃ + HCl(g) → *SiH + GeClF₃(g)", "notation": "A star marks an atom that is bound to the rest of the solid, a dot a dangling bond, and (g) one molecule or atom in the gas.", "surface": "Si(111), with one H on each top Si atom. In place of one H, a further Ge atom with F, F and F was bound to the surface.", "molecules": ["HCl, hydrogen chloride"], "series": [{"series": "A molecule breaks one of a surface atom's bonds (the proton's relay: none; the surface: Si(111), with one H on each top Si atom; the site: 1; the bond: to *Si (a back bond); the atom's end groups: F₃; the atom's bonds to the solid: 1; the added atom: Ge)", "what_changes": "the etchant", "here": "HCl"}, {"series": "A molecule breaks one of a surface atom's bonds (the etchant: HCl; the proton's relay: none; the surface: Si(111), with one H on each top Si atom; the site: 1; the bond: to *Si (a back bond); the atom's bonds to the solid: 1; the added atom: Ge)", "what_changes": "the atom's end groups", "here": "F₃"}], "method": {"slab": "The slab was cut from the bulk crystal, with 3 bilayers and an H-capped back. The lowest bilayer and its H are held. For this record DFT relaxed all but the 27 held atoms of the slab's 75 (GeSi₅₄H₁₇F₃), in a periodic cell of 11.53 by 11.53 Å at 120° (1.15 nm²) that is 27.5 Å high. The cell's sides and the held atoms' places were set beforehand, with our DFT code, another plane-wave PAW code.", "dft": "Plane-wave PAW DFT in VASP 6.6.1, with a cutoff of 500 eV, a 2×2 mesh of k-points shifted from Γ by 0.5 and 0.5 of a step, Gaussian smearing of 0.01 eV and a dipole correction. Each gas is one molecule in a box, at the same cutoff. The PAW datasets are VASP's Cl_h, F_GW_new, Ge_d, H_GW and Si, whose projectors are applied in real space on slabs. Structures were converged on r²SCAN+rVV10's own forces, to 0.03 eV/Å unless a doubt says otherwise, by our optimiser, in which a learned potential only chooses the next point. Each energy is then a single point from a fresh start, with its total moment held at a whole number. Where a closed shell on a slab had orbitals that polarise easily, or a narrow gap, a start with opposed moments was tried too, and a triplet if that won, if the gap was narrow or, in r²SCAN+rVV10, if one atom had filled and empty levels close together. A molecule with a small gap was tried at other total moments. Other methods began from r²SCAN+rVV10's moments, and on a slab kept an open shell's total. The lowest state is given, and that search can miss a lower one. The values in HSE06-D3(BJ), rev-vdW-DF2 and RPBE are such single points on r²SCAN+rVV10's structures, and not those methods' own minima or saddles. RPBE has no dispersion term, so can put a state that dispersion binds, as it does a large adsorbed molecule, far too high. Short launches in RPBE start each run, seed its spins, and print the charges of r²SCAN+rVV10's orbitals, which they then hold still. Their energies and forces, of which VASP can warn, aren't used. HSE06's exact exchange is on VASP's coarser grid (PRECFOCK = Fast), which by an estimate puts about 1% of such cases off by 0.02 to 0.05 eV, or over 10% of a small value.", "search": "Paths were searched with the potential PET-MAD (PET-MAD-S 1.6, learned from r²SCAN without spin), with D3(BJ) added. From 1 choice of reacting atoms it relaxed 101 poses with the bonds half made, tried to climb from 7 of them to saddles, and drove the bonds from 10 other starts, and found 7 paths, repeats included. 4 of the lowest paths were then tried in DFT. The record gives one that runs downhill from the gas if there is one, and otherwise the lowest, preferring those without side reactions. Each saddle has a negative curvature in DFT, and was followed down on both sides. A lower path, or another reaction altogether, may exist. Any barrier between the gas and the path's start wasn't searched for in DFT. Beside those counts, a second search from 26 new starts, with another learned potential, offered DFT one further path. The path that is given came from it. The lowest product was also sought by a second search, from new starts.", "clusters": "A value “on a cluster” is the slab's in HSE06-D3(BJ), plus the named method's less HSE06-D3(BJ)'s on H10ClF3GeSi4, which is cut from each structure around the reacting atoms, with H on its 9 cut bonds. A gas is its own cluster. Those runs are PySCF's, all-electron and scalar-relativistic (X2C), with density fitting and no counterpoise correction. The functionals are in x2c-TZVPPall with added diffuse functions, and the VV10 and rVV10 terms are evaluated on densities that were converged without them. CCSD(T) is on restricted Hartree–Fock orbitals in x2c-TZVPPall, with a frozen core, and without the empty natural orbitals that MP2 and HSE06 hardly fill. MP2 adds those orbitals and the step to x2c-QZVPPall with diffuse functions, without extrapolating. Whatever the cluster leaves out, such as most of a molecule's binding by dispersion, stays the hybrid's. As a test of the cut, the change from r²SCAN+rVV10 to HSE06-D3(BJ) in the barrier differs by 0.03 eV between cluster and slab, or 1% of that value. In six steps of deposition, ωB97M-V's values on a cluster lay a mean 0.07 eV (6%) from its values on the whole slab in our DFT code, mostly binding more, and 0.19 eV (25%) for one adsorption.", "zero_point_terms": "They are harmonic, from the vibrations of 10 atoms at and around the reacting bonds, with all the others held. DFT's are from central differences of 0.03 Å, which soften the turning of an X–H, so that a free H₂'s or HF's reads up to about 200i cm⁻¹. "}, "known_errors": ["Where 17 saddles from the same search were set against experiments, mostly for small molecules on silicon and metals, r²SCAN+rVV10's energy from the gas was off by 0.38 eV on average (70% of their mean size), and too low in 16. Against seven measured activation energies of eliminations from silanes, halodisilanes and germanes in the gas, r²SCAN+rVV10 with zero-point terms was off by 0.18 eV on average (8%), and missed our mark on the changes between like reactions (0.28 eV off, or about 100% of their mean size). On those molecules ωB97M-V (7%) and CCSD(T) (5%) met our marks. The highest step of one atom's removal didn't predict the measured activation energies of eight whole etches of Si and SiO₂, and missed our mark. Three of those, all by halogens or their atoms, had a stage for which no path to a stable product was found, and the other five were off by 0.8 eV on average (about 80%). These checks, and any counts of repeated searches, are from calculations in our DFT code, another code. The quickest 26 of 28 steps that were searched afresh in both codes had the same sort of outcome, though in one a search found only a part of the path. Their r²SCAN+rVV10 barriers and other energies differed by a mean 0.018 eV (under 2%), and by at most 0.05 eV but for two reaction energies (0.13 and 0.28 eV), whose searches probably found different products. The other 2 weren't compared.", "In a random 44 steps with a whole barrier, a harder search from another seed moved that by a mean 0.04 eV (3%), and lowered no highest saddle by over 0.05 eV, but in two it found only a barrier 0.3 or 0.5 eV (5 or 48%) higher. Of eight with a partial or stray path, it lowered one by 1.05 eV (75% of those barriers' mean). Of 11 with no barrier, it gave a saddle in one. ", "Energies are electronic ones, extrapolated to no smearing, with no zero-point, thermal or entropy terms and no spin–orbit coupling. They hold for this slab and coverage, and the slab's size wasn't varied for this case."], "doubts": ["Some of these results are doubtful; see the notes after them."], "reacting_bonds": {"mechanism_searched": "The reacting Ge atom gains Cl, and the Si atom from which it parts gains H.", "site_and_mechanism": "directly", "bonds_to_form": ["Ge72–Cl76", "Si46–H77"], "bonds_to_break": ["Cl76–H77", "Ge72–Si46"]}, "outcome": "One saddle was found on the path.", "values": [{"quantity": "barrier", "definition": "The energy of the saddle less that of the path's start.", "eV": {"r²SCAN+rVV10": 1.92, "CCSD(T) on a cluster": 2.43, "HSE06-D3(BJ)": 2.14, "rev-vdW-DF2": 1.92, "RPBE": 2.24, "ωB97M-V on a cluster": 2.35}, "agreement": "The slab's 3 methods with dispersion span 0.22 eV, or 11% of r²SCAN+rVV10's value.", "zero_point_term_to_add_eV": {"r²SCAN+rVV10": -0.09}}, {"quantity": "saddle's energy from the gas", "definition": "The energy of the saddle less that of the reactants apart. It's negative where the saddle lies below the gas's level.", "eV": {"r²SCAN+rVV10": 1.66, "CCSD(T) on a cluster": 2.18, "HSE06-D3(BJ)": 1.86, "rev-vdW-DF2": 1.66, "RPBE": 2.23, "ωB97M-V on a cluster": 2.1}, "agreement": "The slab's 3 methods with dispersion agree on the sign, and span 0.20 eV, or 12% of r²SCAN+rVV10's value. RPBE, without dispersion, has the same sign as r²SCAN+rVV10.", "zero_point_term_to_add_eV": {"r²SCAN+rVV10": -0.06}}, {"quantity": "reverse barrier", "definition": "The energy of the saddle less that of the path's end.", "eV": {"r²SCAN+rVV10": 1.68, "CCSD(T) on a cluster": 2.21, "HSE06-D3(BJ)": 1.81, "rev-vdW-DF2": 1.57, "RPBE": 2.12, "ωB97M-V on a cluster": 2.11}, "agreement": "The slab's 3 methods with dispersion span 0.24 eV, or 14% of r²SCAN+rVV10's value.", "zero_point_term_to_add_eV": {"r²SCAN+rVV10": -0.11}}, {"quantity": "adsorption energy", "definition": "The energy of the path's start less that of the reactants apart. It's negative where the gas binds, before it reacts. Only places near the reacting sites were searched.", "eV": {"r²SCAN+rVV10": -0.26, "CCSD(T) on a cluster": -0.25, "HSE06-D3(BJ)": -0.28, "rev-vdW-DF2": -0.26, "RPBE": -0.01, "ωB97M-V on a cluster": -0.26}, "agreement": "The slab's 3 methods with dispersion agree on the sign, and span 0.02 eV, or 8% of r²SCAN+rVV10's value.", "zero_point_term_to_add_eV": {"r²SCAN+rVV10": 0.04}}, {"quantity": "reaction energy", "definition": "The energy of the products apart less that of the reactants apart. It's negative where the step releases energy. The surface after was relaxed from this path's end, and may not be in its lowest form.", "eV": {"r²SCAN+rVV10": 0.21, "CCSD(T) on a cluster": 0.22, "HSE06-D3(BJ)": 0.34, "rev-vdW-DF2": 0.31, "RPBE": 0.0, "ωB97M-V on a cluster": 0.26}, "agreement": "The slab's 3 methods with dispersion agree on the sign, and span 0.13 eV, or 62% of r²SCAN+rVV10's value.", "zero_point_term_to_add_eV": {"r²SCAN+rVV10": 0.05}}, {"quantity": "reaction energy before anything leaves", "definition": "The energy of the path's end less that of the reactants apart.", "eV": {"r²SCAN+rVV10": -0.02, "CCSD(T) on a cluster": -0.03, "HSE06-D3(BJ)": 0.05, "rev-vdW-DF2": 0.09, "RPBE": 0.11, "ωB97M-V on a cluster": -0.01}, "agreement": "The slab's 3 methods with dispersion lie on both sides of zero, and span 0.11 eV.", "zero_point_term_to_add_eV": {"r²SCAN+rVV10": 0.06}}, {"quantity": "desorption energy of what leaves", "definition": "The energy of the products apart less that of the path's end. It includes the surface's relaxation afterwards, and no barrier to it was searched for.", "eV": {"r²SCAN+rVV10": 0.23, "CCSD(T) on a cluster": 0.25, "HSE06-D3(BJ)": 0.29, "rev-vdW-DF2": 0.22, "RPBE": -0.11, "ωB97M-V on a cluster": 0.27}, "agreement": "The slab's 3 methods with dispersion agree on the sign, and span 0.07 eV, or 30% of r²SCAN+rVV10's value. RPBE, without dispersion, has the opposite sign to r²SCAN+rVV10.", "zero_point_term_to_add_eV": {"r²SCAN+rVV10": -0.01}}], "rate_constants": {"about": "log₁₀ of rates in s⁻¹ over one saddle at one site, by harmonic transition-state theory. Each takes its method's energies, and r²SCAN+rVV10's quantum vibrations of the atoms that the zero-point terms cover, with those under 50 cm⁻¹ raised to that. The spread is that of the methods with dispersion. It isn't the whole error, since tunnelling, other paths, anharmonic motion and the other atoms' entropy are left out. None is given where a barrier is too low for the theory, or from a molecule that the method binds by under 3kT. They haven't been checked against measurements, and aren't rates of growth or etching.", "tables": [{"of": "From the gas over the saddle. It's for a free site and an ideal gas at 1 Torr, and holds while adsorbed molecules mostly desorb again. None is given where they would mostly fill the site.", "rates": [{"celsius": 25, "log10_per_second": {"r²SCAN+rVV10": -24.7, "CCSD(T) on a cluster": -33.4, "HSE06-D3(BJ)": -28.1, "rev-vdW-DF2": -24.7, "RPBE": -34.3, "ωB97M-V on a cluster": -32.0}, "spread_in_decades": 8.7}, {"celsius": 250, "log10_per_second": {"r²SCAN+rVV10": -13.0, "CCSD(T) on a cluster": -18.0, "HSE06-D3(BJ)": -14.9, "rev-vdW-DF2": -13.0, "RPBE": -18.5, "ωB97M-V on a cluster": -17.2}, "spread_in_decades": 5.0}, {"celsius": 600, "log10_per_second": {"r²SCAN+rVV10": -6.6, "CCSD(T) on a cluster": -9.6, "HSE06-D3(BJ)": -7.8, "rev-vdW-DF2": -6.6, "RPBE": -9.9, "ωB97M-V on a cluster": -9.1}, "spread_in_decades": 3.0}]}, {"of": "From the path's start over the saddle. The molecule can desorb instead, so this doesn't rank gases by how readily they react.", "rates": [{"celsius": 25, "log10_per_second": {"r²SCAN+rVV10": -19.3, "CCSD(T) on a cluster": -27.8, "HSE06-D3(BJ)": -23.0, "rev-vdW-DF2": -19.2, "RPBE": null, "ωB97M-V on a cluster": -26.6}, "spread_in_decades": 8.6}, {"celsius": 250, "log10_per_second": {"r²SCAN+rVV10": -6.1, "CCSD(T) on a cluster": -10.9, "HSE06-D3(BJ)": -8.2, "rev-vdW-DF2": -6.0, "RPBE": null, "ωB97M-V on a cluster": -10.2}, "spread_in_decades": 4.9}, {"celsius": 600, "log10_per_second": {"r²SCAN+rVV10": null, "CCSD(T) on a cluster": null, "HSE06-D3(BJ)": -0.3, "rev-vdW-DF2": null, "RPBE": null, "ωB97M-V on a cluster": null}}]}, {"of": "Backwards from the path's end over the saddle. The molecule can desorb instead, so this doesn't rank gases by how readily they react.", "rates": [{"celsius": 25, "log10_per_second": {"r²SCAN+rVV10": -14.2, "CCSD(T) on a cluster": -23.2, "HSE06-D3(BJ)": -16.4, "rev-vdW-DF2": -12.4, "RPBE": null, "ωB97M-V on a cluster": -21.5}, "spread_in_decades": 10.8}, {"celsius": 250, "log10_per_second": {"r²SCAN+rVV10": -2.7, "CCSD(T) on a cluster": -7.8, "HSE06-D3(BJ)": -3.9, "rev-vdW-DF2": -1.7, "RPBE": null, "ωB97M-V on a cluster": -6.8}, "spread_in_decades": 6.1}, {"celsius": 600, "log10_per_second": {"r²SCAN+rVV10": null, "CCSD(T) on a cluster": 0.4, "HSE06-D3(BJ)": 2.7, "rev-vdW-DF2": null, "RPBE": null, "ωB97M-V on a cluster": 1.0}}]}]}, "notes": ["A separate search over sites and conformers found no product of this equation alone that lies more than 0.05 eV below this path's."], "states": {"about": "All of these are r²SCAN+rVV10's, unless a key names another method. An atom's number is its place in the cell, and a bonded neighbour is any atom within about 1.3 times the sum of the covalent radii, which at a saddle can be a mere contact. Energies count from the surface before the step, with any arriving gas far away. An imaginary wavenumber is from DFT's curvature along a direction that the optimiser's model gave, so its size is roughly a lower limit. Stiff vibrations are the harmonic ones above 1300 cm⁻¹, of the atoms around the reacting bonds alone. A slab's gap and edges are those of the whole thin slab at its k-points, surface states and underside included, so they aren't the material's own. Those points omit Γ, so they can overstate even the slab's gap, and serve only to compare states. Where a molecule has no bound empty level, its LUMO is a state of its box. The dipole is the whole cell's, and is positive where its positive end is on top. Bader's charges are left out where their basins were doubtful, and on a slab with covalent bonds between like atoms, where their signs can mislead. Hirshfeld's are on another scale, and are usually several times smaller. ", "in_order": [{"state": "the surface before the step", "is": "a minimum", "lengths_Å": {"Ge72–Si46": 2.36}, "bonded_neighbours_Å": {"Si46": "Si37 2.34, Si43 2.34, Si45 2.34, Ge72 2.36", "Ge72": "F74 1.73, F75 1.73, F73 1.73, Si46 2.36"}, "hirshfeld_charges_e": {"Si46": 0.02, "Ge72": 0.51}, "gap_eV": {"r²SCAN+rVV10": 1.43, "HSE06-D3(BJ)": 1.85}, "band_edges_from_the_vacuum_eV": {"r²SCAN+rVV10": {"highest_filled": -5.98, "lowest_empty": -4.55}, "HSE06-D3(BJ)": {"highest_filled": -6.23, "lowest_empty": -4.38}}, "dipole_e_Å": -0.58}, {"state": "the arriving gas", "is": "a molecule of HCl", "lengths_Å": {"Cl76–H77": 1.28}, "stiff_vibrations_per_cm": [2979], "bonded_neighbours_Å": {"Cl76": "H77 1.28", "H77": "Cl76 1.28"}, "hirshfeld_charges_e": {"Cl76": -0.11, "H77": 0.11}, "homo_lumo_gap_eV": {"r²SCAN+rVV10": 7.79, "HSE06-D3(BJ)": 8.3}}, {"state": "the path's start", "is": "a minimum", "energy_eV": -0.26, "lengths_Å": {"Ge72–Cl76": 4.3, "Si46–H77": 4.72, "Cl76–H77": 1.29, "Ge72–Si46": 2.37}, "stiff_vibrations_per_cm": [2814], "bonded_neighbours_Å": {"Si46": "Si37 2.34, Si45 2.34, Si43 2.35, Ge72 2.37", "Ge72": "F73 1.73, F75 1.73, F74 1.75, Si46 2.37", "Cl76": "H77 1.29", "H77": "Cl76 1.29"}, "hirshfeld_charges_e": {"Si46": 0.02, "Ge72": 0.52, "Cl76": -0.1, "H77": 0.08}, "gap_eV": {"r²SCAN+rVV10": 1.43, "HSE06-D3(BJ)": 1.85}, "dipole_e_Å": -0.66}, {"state": "the saddle", "is": "a saddle", "energy_eV": 1.66, "lengths_Å": {"Ge72–Cl76": 2.43, "Si46–H77": 1.78, "Cl76–H77": 1.76, "Ge72–Si46": 2.65}, "angles_deg": {"H77–Cl76–Ge72": 48, "Si46–Ge72–Cl76": 89, "Cl76–H77–Si46": 179, "Ge72–Si46–H77": 43}, "imaginary_wavenumber_per_cm": 850, "bonded_neighbours_Å": {"Si46": "H77 1.78, Si45 2.35, Si43 2.35, Si37 2.37, Ge72 2.65", "Ge72": "F74 1.72, F75 1.72, F73 1.77, H77 1.82, Cl76 2.43, Si46 2.65", "Cl76": "Ge72 2.43", "H77": "Si46 1.78, Ge72 1.82"}, "hirshfeld_charges_e": {"Si46": 0.04, "Ge72": 0.54, "Cl76": -0.1, "H77": 0.0}, "gap_eV": {"r²SCAN+rVV10": 1.43, "HSE06-D3(BJ)": 1.86}, "dipole_e_Å": -0.62}, {"state": "the path's end", "is": "a minimum", "energy_eV": -0.02, "lengths_Å": {"Ge72–Cl76": 2.08, "Si46–H77": 1.49, "Cl76–H77": 3.01, "Ge72–Si46": 4.2}, "stiff_vibrations_per_cm": [2180], "bonded_neighbours_Å": {"Si46": "H77 1.49, Si43 2.34, Si45 2.34, Si37 2.34", "Ge72": "F74 1.70, F75 1.70, F73 1.70, Cl76 2.08", "Cl76": "Ge72 2.08", "H77": "Si46 1.49"}, "hirshfeld_charges_e": {"Si46": 0.06, "Ge72": 0.67, "Cl76": -0.03, "H77": -0.09}, "gap_eV": {"r²SCAN+rVV10": 1.43, "HSE06-D3(BJ)": 1.85}, "dipole_e_Å": -0.09}, {"state": "the surface after the step", "is": "a minimum", "lengths_Å": {"Si46–H77": 1.5}, "stiff_vibrations_per_cm": [2146], "bonded_neighbours_Å": {"Si46": "H77 1.50, Si37 2.34, Si45 2.35, Si43 2.35", "H77": "Si46 1.50"}, "hirshfeld_charges_e": {"Si46": 0.06, "H77": -0.07}, "gap_eV": {"r²SCAN+rVV10": 1.43, "HSE06-D3(BJ)": 1.85}, "band_edges_from_the_vacuum_eV": {"r²SCAN+rVV10": {"highest_filled": -5.05, "lowest_empty": -3.62}, "HSE06-D3(BJ)": {"highest_filled": -5.3, "lowest_empty": -3.45}}, "dipole_e_Å": 0.0}, {"state": "the leaving gas", "is": "a molecule of GeClF₃", "lengths_Å": {"Ge72–Cl76": 2.08}, "bonded_neighbours_Å": {"Ge72": "F74 1.70, F73 1.70, F75 1.70, Cl76 2.08", "Cl76": "Ge72 2.08"}, "hirshfeld_charges_e": {"Ge72": 0.68, "Cl76": -0.05}, "homo_lumo_gap_eV": {"r²SCAN+rVV10": 6.64, "HSE06-D3(BJ)": 7.76}}]}, "structures": {"about": "Positions in Å of the reacting groups and the atoms that hold them, with the vacuum along +z. The minima and saddles are r²SCAN+rVV10's. The slab is periodic in its plane, so two bonded atoms may be printed a cell apart.", "the path's start": "Si37 5.80 5.57 13.76; Si43 1.89 5.57 13.75; Si45 3.84 2.18 13.76; Si46 3.84 4.44 14.39; Ge72 3.84 4.50 16.76; F73 2.69 3.48 17.55; F74 5.35 4.03 17.50; F75 3.59 6.06 17.45; Cl76 7.41 6.35 18.28; H77 6.57 5.39 18.12", "the saddle": "Si37 5.81 5.57 13.79; Si43 1.88 5.58 13.79; Si45 3.85 2.17 13.79; Si46 3.83 4.43 14.43; Ge72 3.35 4.16 17.02; F73 1.91 3.32 16.44; F74 3.95 2.83 17.92; F75 2.47 5.37 17.87; Cl76 5.41 5.36 17.47; H77 4.63 4.89 15.96", "the path's end": "Si37 5.77 5.55 13.76; Si43 1.92 5.55 13.75; Si45 3.84 2.21 13.77; Si46 3.84 4.44 14.49; Ge72 3.65 4.04 18.66; F73 3.49 2.56 17.83; F74 3.36 3.70 20.30; F75 2.41 5.08 18.15; Cl76 5.55 4.88 18.42; H77 3.84 4.46 15.98"}, "notes_on_the_results": {"doubts": ["Another proposed path, which might be lower, came to nothing in DFT. It reacted in another way first."]}, "run_times": ["relaxations with the learned potential PET-MAD and D3(BJ) (75 atoms): 37 s on 8 vCPUs (AMD EPYC).", "search for the step's paths with the learned potential PET-MAD and D3(BJ) (77 atoms): 1,969 s on 16 vCPUs (AMD EPYC).", "starts for a second search with the learned potential PET-MAD and D3(BJ) (77 atoms): 118 s on 8 vCPUs (Intel Xeon).", "searches for saddles and their ends with a learned potential, and not DFT (77 atoms): 89 s on one shared H100.", "single points on a second search's paths with the learned potential PET-MAD and D3(BJ) (77 atoms): 78 s on 4 vCPUs (AMD EPYC).", "search for the lowest product with the learned potential PET-MAD and D3(BJ) (77 atoms): 83 s on 16 vCPUs (AMD EPYC).", "first guesses at the step's saddles with the learned potential PET-MAD and D3(BJ) (77 atoms): 133 s on 16 vCPUs (AMD EPYC).", "relaxations with a learned potential, and not DFT (72 atoms): 16 s on one shared H100.", "checks of the proposed structures with the learned potential PET-MAD and D3(BJ) (77 atoms): 41 s on 8 vCPUs (AMD EPYC).", "single points of a molecule or a capped cluster in HSE06-D3(BJ), ωB97M-V, r²SCAN+rVV10, in a triple-zeta basis, in PySCF, 7 runs (2 to 19 atoms): 6 to 206 s each on 8 vCPUs (AMD EPYC).", "CCSD(T) of a molecule or a capped cluster in a triple-zeta basis, with MP2 in a quadruple-zeta one, in PySCF, 4 runs (17 to 19 atoms): 1,121 to 2,045 s each on 16 vCPUs (AMD EPYC, Intel Xeon).", "CCSD(T) of a molecule or a capped cluster in a triple-zeta basis, with MP2 in a quadruple-zeta one, in PySCF, 3 runs (2 to 14 atoms): 8 to 92 s each on 8 vCPUs (AMD EPYC)."]}